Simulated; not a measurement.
{"material": "amorphous LaScO₃ on 4H-SiC", "family": "amorphous insulators on GaN and silicon carbide", "design": {"channel": "4H-SiC", "host": "La", "guest": "Sc", "share": 0.5, "nitrogen": 0}, "what": "one periodic stack of amorphous LaScO₃ and 4H-SiC(0001), with two interfaces", "formula": "La18Sc18C120H24O66Si120", "method": "Quenched from the melt with the learned potential PET-MAD, and partly relaxed in r²SCAN with the channel's inner planes held. The barriers use this stack's line-up, HSE06 edges for the channel, and dielectric-dependent PBE0 edges for the vibrating glass. The channel is two mirrored halves, whose backs are capped with hydrogen and face each other across a gap.", "check_against_measurements": {"summary": "Barriers for holes were compared with 18 photoemission values from three groups, mostly of simple oxides on GaN. A change of insulator within one group's values was 0.63 eV off, against 1.03 eV for predicting no change, but among the metal oxides alone it was hardly better than predicting no change. Barriers for electrons failed the same check (1.6 eV off, no better than no change), and oxynitrides, the interface's own dipole and the other properties are unchecked.", "properties": {"barrier for holes": {"bar": "missed, with an error in a change of 0.63 eV, where 0.5 was allowed and predicting no change gives 1.03", "least_change_taken_as_resolved": "0.65 eV"}}, "failed": {"barrier for electrons": "an error in a change of 1.63 eV, against a bar of 0.50 and 1.60 for predicting no change"}}, "known_limit": "Against 12 measured cases on GaN and SiC, ten of this method's conduction edges were within about 0.8 eV, as often high as low. MgO's was about 3 eV too low, and that of an oxide of Al and Ti 1.5 eV too high. So a change in the barrier for electrons between insulators was no better than predicting none.", "caveats": ["By our own rule, a cell is partly crystallised if its cations' strongest Bragg peak is over half a perfect crystal's. Glassy ones have 0.15 to 0.4 of it, and some lie between.", "The hybrid's gaps of these glasses can miss those of real films by about 2 eV either way. Silica's is 9.9 eV against a measured 8.9 (Afanas'ev and Stesmans, 2000), and MgO's barriers on GaN are 2.3 eV for holes and 0.1 for electrons, against a measured 1.2 and 2.8 (Supardan and colleagues, 2019)."], "quench_ps": 13.8, "partly_crystallised": false, "strongest_bragg_peak_of_the_cations": 0.282, "barriers_ev": {"electrons": -0.024, "holes": 2.341}, "r2scan_gap_at_one_k_point_ev": 2.424, "largest_force_left_ev_angstrom": 0.075, "structure_from_learned_potential": {"lattice_angstrom": [[9.228, 5.328, 0.0], [-9.228, 5.328, 0.0], [0.0, 0.0, 45.174]], "sites_fractional": [["Si", 0.0001, 0.4996, 0.6083], ["Si", 0.1686, 0.837, 0.6067], ["Si", 0.0029, 0.0002, 0.6071], ["Si", 0.1635, 0.3302, 0.6071], ["Si", 0.3313, 0.6656, 0.6073], ["Si", 0.3343, 0.1664, 0.6077], ["Si", 0.4904, 0.4953, 0.6066], ["Si", 0.6694, 0.8299, 0.607], ["Si", 0.4991, 0.9965, 0.6069], ["Si", 0.6658, 0.3417, 0.6071], ["Si", 0.8381, 0.6688, 0.6059], ["Si", 0.8331, 0.1639, 0.6061], ["C", 0.1664, 0.6674, 0.5937], ["C", 0.3354, 0.0005, 0.5929], ["C", 0.1679, 0.1673, 0.593], ["C", 0.3277, 0.4987, 0.5928], ["C", 0.5008, 0.8306, 0.5933], ["C", 0.4976, 0.3336, 0.5927], ["C", 0.665, 0.6617, 0.5935], ["C", 0.8338, 0.9976, 0.5928], ["C", 0.6657, 0.1689, 0.5943], ["C", 0.8357, 0.5011, 0.5928], ["C", 0.002, 0.8352, 0.5922], ["C", 0.9989, 0.3329, 0.5933], ["Si", 0.1665, 0.6667, 0.5514], ["Si", 0.3337, 0.0001, 0.5511], ["Si", 0.167, 0.1669, 0.5512], ["Si", 0.332, 0.4997, 0.5509], ["Si", 0.5, 0.8327, 0.5512], ["Si", 0.4994, 0.3333, 0.551], ["Si", 0.6662, 0.6656, 0.5512], ["Si", 0.8334, 0.9994, 0.551], ["Si", 0.6662, 0.1673, 0.5515], ["Si", 0.8339, 0.5001, 0.551], ["Si", 0.0005, 0.8339, 0.5508], ["Si", 1.0, 0.3336, 0.5512], ["C", 0.1667, 0.5, 0.5371], ["C", 0.3333, 0.8333, 0.5371], ["C", 0.1667, 1.0, 0.5371], ["C", 0.3333, 0.3333, 0.5371], ["C", 0.5, 0.6667, 0.5371], ["C", 0.5, 0.1667, 0.5371], ["C", 0.6667, 0.5, 0.5371], ["C", 0.8333, 0.8333, 0.5371], ["C", 0.6667, 1.0, 0.5371], ["C", 0.8333, 0.3333, 0.5371], ["C", 0.0, 0.6667, 0.5371], ["C", 0.0, 0.1667, 0.5371], ["Si", 0.1667, 0.5, 0.4952], ["Si", 0.3333, 0.8333, 0.4952], ["Si", 0.1667, 1.0, 0.4952], ["Si", 0.3333, 0.3333, 0.4952], ["Si", 0.5, 0.6667, 0.4952], ["Si", 0.5, 0.1667, 0.4952], ["Si", 0.6667, 0.5, 0.4952], ["Si", 0.8333, 0.8333, 0.4952], ["Si", 0.6667, 1.0, 0.4952], ["Si", 0.8333, 0.3333, 0.4952], ["Si", 0.0, 0.6667, 0.4952], ["Si", 0.0, 0.1667, 0.4952], ["C", 0.1667, 0.6667, 0.4812], ["C", 0.3333, 0.0, 0.4812], ["C", 0.1667, 0.1667, 0.4812], ["C", 0.3333, 0.5, 0.4812], ["C", 0.5, 0.8333, 0.4812], ["C", 0.5, 0.3333, 0.4812], ["C", 0.6667, 0.6667, 0.4812], ["C", 0.8333, 0.0, 0.4812], ["C", 0.6667, 0.1667, 0.4812], ["C", 0.8333, 0.5, 0.4812], ["C", 0.0, 0.8333, 0.4812], ["C", 0.0, 0.3333, 0.4812], ["Si", 0.1667, 0.6667, 0.4394], ["Si", 0.3333, 0.0, 0.4394], ["Si", 0.1667, 0.1667, 0.4394], ["Si", 0.3333, 0.5, 0.4394], ["Si", 0.5, 0.8333, 0.4394], ["Si", 0.5, 0.3333, 0.4394], ["Si", 0.6667, 0.6667, 0.4394], ["Si", 0.8333, 0.0, 0.4394], ["Si", 0.6667, 0.1667, 0.4394], ["Si", 0.8333, 0.5, 0.4394], ["Si", 0.0, 0.8333, 0.4394], ["Si", 0.0, 0.3333, 0.4394], ["C", 1.0, 0.5, 0.4256], ["C", 0.1667, 0.8333, 0.4256], ["C", 0.0, 0.0, 0.4256], ["C", 0.1667, 0.3333, 0.4256], ["C", 0.3333, 0.6667, 0.4256], ["C", 0.3333, 0.1667, 0.4256], ["C", 0.5, 0.5, 0.4256], ["C", 0.6667, 0.8333, 0.4256], ["C", 0.5, 1.0, 0.4256], ["C", 0.6667, 0.3333, 0.4256], ["C", 0.8333, 0.6667, 0.4256], ["C", 0.8333, 0.1667, 0.4256], ["Si", 1.0, 0.5, 0.3837], ["Si", 0.1667, 0.8333, 0.3837], ["Si", 0.0, 0.0, 0.3837], ["Si", 0.1667, 0.3333, 0.3837], ["Si", 0.3333, 0.6667, 0.3837], ["Si", 0.3333, 0.1667, 0.3837], ["Si", 0.5, 0.5, 0.3837], ["Si", 0.6667, 0.8333, 0.3837], ["Si", 0.5, 1.0, 0.3837], ["Si", 0.6667, 0.3333, 0.3837], ["Si", 0.8333, 0.6667, 0.3837], ["Si", 0.8333, 0.1667, 0.3837], ["C", 0.1667, 0.6667, 0.3697], ["C", 0.3333, 0.0, 0.3697], ["C", 0.1667, 0.1667, 0.3697], ["C", 0.3333, 0.5, 0.3697], ["C", 0.5, 0.8333, 0.3697], ["C", 0.5, 0.3333, 0.3697], ["C", 0.6667, 0.6667, 0.3697], ["C", 0.8333, 0.0, 0.3697], ["C", 0.6667, 0.1667, 0.3697], ["C", 0.8333, 0.5, 0.3697], ["C", 0.0, 0.8333, 0.3697], ["C", 0.0, 0.3333, 0.3697], ["H", 0.1667, 0.6667, 0.346], ["H", 0.3333, 0.0, 0.346], ["H", 0.1667, 0.1667, 0.346], ["H", 0.3333, 0.5, 0.346], ["H", 0.5, 0.8333, 0.346], ["H", 0.5, 0.3333, 0.346], ["H", 0.6667, 0.6667, 0.346], ["H", 0.8333, 0.0, 0.346], ["H", 0.6667, 0.1667, 0.346], ["H", 0.8333, 0.5, 0.346], ["H", 0.0, 0.8333, 0.346], ["H", 0.0, 0.3333, 0.346], ["Si", 0.9977, 0.4978, 0.0005], ["Si", 0.1678, 0.8314, 0.9997], ["Si", 0.0001, 0.0032, 0.9997], ["Si", 0.169, 0.3384, 0.9994], ["Si", 0.334, 0.6656, 0.9998], ["Si", 0.3316, 0.1671, 0.0002], ["Si", 0.5092, 0.5006, 0.9989], ["Si", 0.6661, 0.8306, 0.9999], ["Si", 0.5014, 0.9985, 0.9991], ["Si", 0.6692, 0.3326, 0.9996], ["Si", 0.8376, 0.6709, 0.0002], ["Si", 0.8333, 0.1658, 0.9995], ["C", 0.1664, 0.6645, 0.0136], ["C", 0.3336, 0.999, 0.0132], ["C", 0.1657, 0.169, 0.0137], ["C", 0.3396, 0.5015, 0.0129], ["C", 0.5, 0.8317, 0.0135], ["C", 0.5023, 0.3324, 0.0134], ["C", 0.6701, 0.6675, 0.0141], ["C", 0.8324, 0.9993, 0.0134], ["C", 0.6679, 0.1663, 0.0135], ["C", 0.8335, 0.5012, 0.0138], ["C", 0.0037, 0.8371, 0.0135], ["C", 0.9994, 0.3327, 0.0137], ["Si", 0.1667, 0.6664, 0.0557], ["Si", 0.3333, 0.9997, 0.0554], ["Si", 0.1663, 0.1671, 0.0556], ["Si", 0.3348, 0.5003, 0.0553], ["Si", 0.4999, 0.833, 0.0555], ["Si", 0.5005, 0.3333, 0.0555], ["Si", 0.667, 0.6667, 0.0558], ["Si", 0.8331, 1.0, 0.0555], ["Si", 0.6668, 0.1666, 0.0555], ["Si", 0.8331, 0.5001, 0.0557], ["Si", 0.0008, 0.8343, 0.0556], ["Si", 0.9997, 0.333, 0.0556], ["C", 0.1667, 0.5, 0.0696], ["C", 0.3333, 0.8333, 0.0696], ["C", 0.1667, 1.0, 0.0696], ["C", 0.3333, 0.3333, 0.0696], ["C", 0.5, 0.6667, 0.0696], ["C", 0.5, 0.1667, 0.0696], ["C", 0.6667, 0.5, 0.0696], ["C", 0.8333, 0.8333, 0.0696], ["C", 0.6667, 1.0, 0.0696], ["C", 0.8333, 0.3333, 0.0696], ["C", 0.0, 0.6667, 0.0696], ["C", 0.0, 0.1667, 0.0696], ["Si", 0.1667, 0.5, 0.1115], ["Si", 0.3333, 0.8333, 0.1115], ["Si", 0.1667, 1.0, 0.1115], ["Si", 0.3333, 0.3333, 0.1115], ["Si", 0.5, 0.6667, 0.1115], ["Si", 0.5, 0.1667, 0.1115], ["Si", 0.6667, 0.5, 0.1115], ["Si", 0.8333, 0.8333, 0.1115], ["Si", 0.6667, 1.0, 0.1115], ["Si", 0.8333, 0.3333, 0.1115], ["Si", 0.0, 0.6667, 0.1115], ["Si", 0.0, 0.1667, 0.1115], ["C", 0.1667, 0.6667, 0.1254], ["C", 0.3333, 0.0, 0.1254], ["C", 0.1667, 0.1667, 0.1254], ["C", 0.3333, 0.5, 0.1254], ["C", 0.5, 0.8333, 0.1254], ["C", 0.5, 0.3333, 0.1254], ["C", 0.6667, 0.6667, 0.1254], ["C", 0.8333, 0.0, 0.1254], ["C", 0.6667, 0.1667, 0.1254], ["C", 0.8333, 0.5, 0.1254], ["C", 0.0, 0.8333, 0.1254], ["C", 0.0, 0.3333, 0.1254], ["Si", 0.1667, 0.6667, 0.1672], ["Si", 0.3333, 0.0, 0.1672], ["Si", 0.1667, 0.1667, 0.1672], ["Si", 0.3333, 0.5, 0.1672], ["Si", 0.5, 0.8333, 0.1672], ["Si", 0.5, 0.3333, 0.1672], ["Si", 0.6667, 0.6667, 0.1672], ["Si", 0.8333, 0.0, 0.1672], ["Si", 0.6667, 0.1667, 0.1672], ["Si", 0.8333, 0.5, 0.1672], ["Si", 0.0, 0.8333, 0.1672], ["Si", 0.0, 0.3333, 0.1672], ["C", 1.0, 0.5, 0.181], ["C", 0.1667, 0.8333, 0.181], ["C", 0.0, 0.0, 0.181], ["C", 0.1667, 0.3333, 0.181], ["C", 0.3333, 0.6667, 0.181], ["C", 0.3333, 0.1667, 0.181], ["C", 0.5, 0.5, 0.181], ["C", 0.6667, 0.8333, 0.181], ["C", 0.5, 1.0, 0.181], ["C", 0.6667, 0.3333, 0.181], ["C", 0.8333, 0.6667, 0.181], ["C", 0.8333, 0.1667, 0.181], ["Si", 1.0, 0.5, 0.2229], ["Si", 0.1667, 0.8333, 0.2229], ["Si", 0.0, 0.0, 0.2229], ["Si", 0.1667, 0.3333, 0.2229], ["Si", 0.3333, 0.6667, 0.2229], ["Si", 0.3333, 0.1667, 0.2229], ["Si", 0.5, 0.5, 0.2229], ["Si", 0.6667, 0.8333, 0.2229], ["Si", 0.5, 1.0, 0.2229], ["Si", 0.6667, 0.3333, 0.2229], ["Si", 0.8333, 0.6667, 0.2229], ["Si", 0.8333, 0.1667, 0.2229], ["C", 0.1667, 0.6667, 0.2369], ["C", 0.3333, 0.0, 0.2369], ["C", 0.1667, 0.1667, 0.2369], ["C", 0.3333, 0.5, 0.2369], ["C", 0.5, 0.8333, 0.2369], ["C", 0.5, 0.3333, 0.2369], ["C", 0.6667, 0.6667, 0.2369], ["C", 0.8333, 0.0, 0.2369], ["C", 0.6667, 0.1667, 0.2369], ["C", 0.8333, 0.5, 0.2369], ["C", 0.0, 0.8333, 0.2369], ["C", 0.0, 0.3333, 0.2369], ["H", 0.1667, 0.6667, 0.2606], ["H", 0.3333, 0.0, 0.2606], ["H", 0.1667, 0.1667, 0.2606], ["H", 0.3333, 0.5, 0.2606], ["H", 0.5, 0.8333, 0.2606], ["H", 0.5, 0.3333, 0.2606], ["H", 0.6667, 0.6667, 0.2606], ["H", 0.8333, 0.0, 0.2606], ["H", 0.6667, 0.1667, 0.2606], ["H", 0.8333, 0.5, 0.2606], ["H", 0.0, 0.8333, 0.2606], ["H", 0.0, 0.3333, 0.2606], ["Sc", 0.9939, 0.1531, 0.6685], ["O", 0.184, 0.422, 0.7105], ["O", 0.6645, 0.3634, 0.6432], ["O", 0.1665, 0.8452, 0.6431], ["Sc", 0.8734, 0.3299, 0.9324], ["O", 0.96, 0.6821, 0.9088], ["O", 0.3336, 0.6631, 0.6445], ["Sc", 0.4331, 0.836, 0.7918], ["O", 0.2021, 0.0054, 0.9142], ["O", 0.0036, 0.508, 0.6447], ["O", 0.9257, 0.1761, 0.8349], ["O", 0.0201, 0.5556, 0.8398], ["Sc", 0.9157, 0.0548, 0.8716], ["O", 0.446, 0.0893, 0.8764], ["La", 0.8155, 0.9868, 0.7967], ["O", 0.2596, 0.3507, 0.7768], ["La", 0.345, 0.8677, 0.7257], ["O", 0.89, 0.1986, 0.7009], ["O", 0.833, 0.1635, 0.9625], ["O", 0.0833, 0.0653, 0.7], ["La", 0.5458, 0.3785, 0.8692], ["O", 0.1287, 0.1627, 0.8727], ["O", 0.4758, 0.6516, 0.6943], ["Sc", 0.7829, 0.9841, 0.9342], ["O", 0.6653, 0.6039, 0.9025], ["O", 0.4327, 0.509, 0.8452], ["Sc", 0.0208, 0.8567, 0.9367], ["O", 0.7411, 0.5909, 0.8434], ["O", 0.8363, 0.1562, 0.6423], ["La", 0.7515, 0.4979, 0.7958], ["O", 0.6623, 0.8238, 0.9635], ["La", 0.9496, 0.8215, 0.7341], ["O", 0.3483, 0.6913, 0.7605], ["Sc", 0.6138, 0.6782, 0.8295], ["O", 0.3348, 0.1597, 0.6434], ["O", 0.3058, 0.9326, 0.7718], ["Sc", 0.0096, 0.6722, 0.6669], ["O", 0.1327, 0.8198, 0.7011], ["La", 0.4889, 0.645, 0.9281], ["O", 0.0722, 0.8385, 0.8582], ["Sc", 0.5153, 0.261, 0.7303], ["O", 0.6463, 0.6504, 0.7871], ["Sc", 0.1587, 0.6451, 0.9387], ["O", 0.8618, 0.1647, 0.9025], ["La", 0.4667, 0.1342, 0.9306], ["O", 0.8634, 0.5872, 0.7012], ["O", 0.6747, 0.3004, 0.8297], ["Sc", 0.7363, 0.0782, 0.7343], ["O", 0.3246, 0.6622, 0.963], ["O", 0.6031, 0.0031, 0.7718], ["La", 0.9498, 0.4355, 0.7288], ["O", 0.2836, 0.7391, 0.8996], ["O", 0.9576, 0.6308, 0.7652], ["Sc", 0.3007, 0.4915, 0.6722], ["O", 0.9911, 0.4928, 0.9637], ["O", 0.0153, 0.9409, 0.7815], ["O", 0.5031, 0.42, 0.7134], ["O", 0.809, 0.8682, 0.8474], ["La", 0.1003, 0.8002, 0.8054], ["La", 0.2151, 0.3233, 0.8269], ["La", 0.4634, 0.131, 0.8052], ["O", 0.9023, 0.9188, 0.9072], ["O", 0.3279, 0.1912, 0.834], ["O", 0.8533, 0.6762, 0.6422], ["O", 0.5048, 0.9985, 0.9635], ["O", 0.542, 0.322, 0.7728], ["O", 0.503, 0.983, 0.6433], ["La", 0.4791, 0.8941, 0.8688], ["O", 0.5403, 0.5111, 0.9627], ["La", 0.6519, 0.5645, 0.6747], ["La", 0.09, 0.2043, 0.7407], ["O", 0.3279, 0.8687, 0.8275], ["O", 0.1546, 0.3257, 0.6442], ["La", 0.8635, 0.3343, 0.8606], ["O", 0.3243, 0.1707, 0.9645], ["Sc", 0.8478, 0.7426, 0.8773], ["O", 0.7259, 0.3564, 0.9063], ["O", 0.8288, 0.9572, 0.7434], ["La", 0.4408, 0.5439, 0.7494], ["La", 0.6696, 0.1867, 0.6718], ["O", 0.1578, 0.8132, 0.9628], ["O", 0.6142, 0.8709, 0.9064], ["Sc", 0.2304, 0.0413, 0.8703], ["Sc", 0.2139, 0.0188, 0.6741], ["O", 0.6807, 0.3369, 0.9628], ["O", 0.8483, 0.6807, 0.9637], ["O", 0.0134, 0.0071, 0.6432], ["O", 0.5793, 0.9628, 0.702], ["O", 0.0381, 0.4786, 0.905], ["O", 0.9928, 0.004, 0.9628], ["O", 0.7022, 0.2691, 0.7233], ["Sc", 0.0951, 0.6686, 0.8774], ["Sc", 0.5214, 0.8209, 0.6671], ["O", 0.4097, 0.322, 0.9099], ["O", 0.5697, 0.8402, 0.8232], ["O", 0.171, 0.3536, 0.9637], ["O", 0.3882, 0.091, 0.7047], ["Sc", 0.7209, 0.5167, 0.936], ["La", 0.1793, 0.2154, 0.9275], ["O", 0.9133, 0.2462, 0.7607], ["O", 0.4622, 0.4855, 0.6427], ["O", 0.6721, 0.8188, 0.6434]]}, "structure_after_r2scan": {"lattice_angstrom": [[9.228, 5.328, 0.0], [-9.228, 5.328, 0.0], [0.0, 0.0, 45.174]], "sites_fractional": [["Si", 0.9995, 0.5, 0.6082], ["Si", 0.1682, 0.8372, 0.6064], ["Si", 0.0022, 0.9998, 0.6067], ["Si", 0.1639, 0.3306, 0.6068], ["Si", 0.3313, 0.6661, 0.6071], ["Si", 0.334, 0.1665, 0.6075], ["Si", 0.4904, 0.4952, 0.6064], ["Si", 0.6698, 0.8301, 0.6068], ["Si", 0.4991, 0.9969, 0.607], ["Si", 0.6657, 0.3419, 0.6072], ["Si", 0.8376, 0.6688, 0.6055], ["Si", 0.8337, 0.1641, 0.6058], ["C", 0.1662, 0.6676, 0.5937], ["C", 0.3353, 0.0006, 0.5929], ["C", 0.1677, 0.1672, 0.5929], ["C", 0.328, 0.4993, 0.5927], ["C", 0.5011, 0.8311, 0.5934], ["C", 0.4975, 0.3334, 0.5927], ["C", 0.6649, 0.662, 0.5934], ["C", 0.8336, 0.9976, 0.5926], ["C", 0.666, 0.1691, 0.5945], ["C", 0.8352, 0.501, 0.5927], ["C", 0.0018, 0.8351, 0.592], ["C", 0.9991, 0.3334, 0.5933], ["Si", 0.1665, 0.6666, 0.5514], ["Si", 0.3337, 0.0001, 0.5511], ["Si", 0.167, 0.1668, 0.5512], ["Si", 0.332, 0.4996, 0.5509], ["Si", 0.5, 0.8327, 0.5512], ["Si", 0.4994, 0.3332, 0.551], ["Si", 0.6662, 0.6654, 0.5511], ["Si", 0.8334, 0.9992, 0.5509], ["Si", 0.6663, 0.1674, 0.5516], ["Si", 0.8338, 0.4999, 0.551], ["Si", 0.0005, 0.8339, 0.5507], ["Si", 0.0, 0.3337, 0.5512], ["C", 0.1667, 0.5, 0.5371], ["C", 0.3333, 0.8333, 0.5371], ["C", 0.1667, 1.0, 0.5371], ["C", 0.3333, 0.3333, 0.5371], ["C", 0.5, 0.6667, 0.5371], ["C", 0.5, 0.1667, 0.5371], ["C", 0.6667, 0.5, 0.5371], ["C", 0.8333, 0.8333, 0.5371], ["C", 0.6667, 1.0, 0.5371], ["C", 0.8333, 0.3333, 0.5371], ["C", 0.0, 0.6667, 0.5371], ["C", 0.0, 0.1667, 0.5371], ["Si", 0.1667, 0.5, 0.4952], ["Si", 0.3333, 0.8333, 0.4952], ["Si", 0.1667, 1.0, 0.4952], ["Si", 0.3333, 0.3333, 0.4952], ["Si", 0.5, 0.6667, 0.4952], ["Si", 0.5, 0.1667, 0.4952], ["Si", 0.6667, 0.5, 0.4952], ["Si", 0.8333, 0.8333, 0.4952], ["Si", 0.6667, 1.0, 0.4952], ["Si", 0.8333, 0.3333, 0.4952], ["Si", 0.0, 0.6667, 0.4952], ["Si", 0.0, 0.1667, 0.4952], ["C", 0.1667, 0.6667, 0.4812], ["C", 0.3333, 0.0, 0.4812], ["C", 0.1667, 0.1667, 0.4812], ["C", 0.3333, 0.5, 0.4812], ["C", 0.5, 0.8333, 0.4812], ["C", 0.5, 0.3333, 0.4812], ["C", 0.6667, 0.6667, 0.4812], ["C", 0.8333, 0.0, 0.4812], ["C", 0.6667, 0.1667, 0.4812], ["C", 0.8333, 0.5, 0.4812], ["C", 0.0, 0.8333, 0.4812], ["C", 0.0, 0.3333, 0.4812], ["Si", 0.1667, 0.6667, 0.4394], ["Si", 0.3333, 0.0, 0.4394], ["Si", 0.1667, 0.1667, 0.4394], ["Si", 0.3333, 0.5, 0.4394], ["Si", 0.5, 0.8333, 0.4394], ["Si", 0.5, 0.3333, 0.4394], ["Si", 0.6667, 0.6667, 0.4394], ["Si", 0.8333, 0.0, 0.4394], ["Si", 0.6667, 0.1667, 0.4394], ["Si", 0.8333, 0.5, 0.4394], ["Si", 0.0, 0.8333, 0.4394], ["Si", 0.0, 0.3333, 0.4394], ["C", 1.0, 0.5, 0.4256], ["C", 0.1667, 0.8333, 0.4256], ["C", 0.0, 0.0, 0.4256], ["C", 0.1667, 0.3333, 0.4256], ["C", 0.3333, 0.6667, 0.4256], ["C", 0.3333, 0.1667, 0.4256], ["C", 0.5, 0.5, 0.4256], ["C", 0.6667, 0.8333, 0.4256], ["C", 0.5, 1.0, 0.4256], ["C", 0.6667, 0.3333, 0.4256], ["C", 0.8333, 0.6667, 0.4256], ["C", 0.8333, 0.1667, 0.4256], ["Si", 1.0, 0.5, 0.3837], ["Si", 0.1667, 0.8333, 0.3837], ["Si", 0.0, 0.0, 0.3837], ["Si", 0.1667, 0.3333, 0.3837], ["Si", 0.3333, 0.6667, 0.3837], ["Si", 0.3333, 0.1667, 0.3837], ["Si", 0.5, 0.5, 0.3837], ["Si", 0.6667, 0.8333, 0.3837], ["Si", 0.5, 1.0, 0.3837], ["Si", 0.6667, 0.3333, 0.3837], ["Si", 0.8333, 0.6667, 0.3837], ["Si", 0.8333, 0.1667, 0.3837], ["C", 0.1667, 0.6667, 0.3697], ["C", 0.3333, 0.0, 0.3697], ["C", 0.1667, 0.1667, 0.3697], ["C", 0.3333, 0.5, 0.3697], ["C", 0.5, 0.8333, 0.3697], ["C", 0.5, 0.3333, 0.3697], ["C", 0.6667, 0.6667, 0.3697], ["C", 0.8333, 0.0, 0.3697], ["C", 0.6667, 0.1667, 0.3697], ["C", 0.8333, 0.5, 0.3697], ["C", 0.0, 0.8333, 0.3697], ["C", 0.0, 0.3333, 0.3697], ["H", 0.1667, 0.6667, 0.346], ["H", 0.3333, 0.0, 0.346], ["H", 0.1667, 0.1667, 0.346], ["H", 0.3333, 0.5, 0.346], ["H", 0.5, 0.8333, 0.346], ["H", 0.5, 0.3333, 0.346], ["H", 0.6667, 0.6667, 0.346], ["H", 0.8333, 0.0, 0.346], ["H", 0.6667, 0.1667, 0.346], ["H", 0.8333, 0.5, 0.346], ["H", 0.0, 0.8333, 0.346], ["H", 0.0, 0.3333, 0.346], ["Si", 0.998, 0.4983, 0.0005], ["Si", 0.1674, 0.8317, 1.0], ["Si", 0.0003, 0.0036, 0.9996], ["Si", 0.1662, 0.3363, 0.9997], ["Si", 0.3321, 0.6652, 0.0], ["Si", 0.3328, 0.1663, 0.0006], ["Si", 0.5031, 0.5015, 0.9995], ["Si", 0.667, 0.8327, 0.0003], ["Si", 0.5001, 0.9966, 0.0], ["Si", 0.6668, 0.3315, 0.9999], ["Si", 0.8339, 0.6675, 0.9988], ["Si", 0.8323, 0.1674, 0.9998], ["C", 0.1657, 0.6651, 0.0139], ["C", 0.3331, 0.9985, 0.0137], ["C", 0.1662, 0.1683, 0.0137], ["C", 0.3352, 0.5006, 0.0134], ["C", 0.4995, 0.8305, 0.0139], ["C", 0.501, 0.3338, 0.0135], ["C", 0.6687, 0.6675, 0.0137], ["C", 0.8331, 0.001, 0.0135], ["C", 0.6662, 0.1657, 0.0138], ["C", 0.8326, 0.5005, 0.0134], ["C", 0.0008, 0.835, 0.0127], ["C", 0.9986, 0.333, 0.0139], ["Si", 0.1665, 0.6663, 0.0557], ["Si", 0.3331, 0.9995, 0.0555], ["Si", 0.1663, 0.1669, 0.0555], ["Si", 0.334, 0.5001, 0.0554], ["Si", 0.4997, 0.8324, 0.0556], ["Si", 0.5003, 0.3336, 0.0555], ["Si", 0.667, 0.6667, 0.0555], ["Si", 0.8333, 0.0003, 0.0555], ["Si", 0.6666, 0.1666, 0.0556], ["Si", 0.833, 0.5001, 0.0555], ["Si", 1.0, 0.8337, 0.0552], ["Si", 0.9995, 0.333, 0.0557], ["C", 0.1667, 0.5, 0.0696], ["C", 0.3333, 0.8333, 0.0696], ["C", 0.1667, 1.0, 0.0696], ["C", 0.3333, 0.3333, 0.0696], ["C", 0.5, 0.6667, 0.0696], ["C", 0.5, 0.1667, 0.0696], ["C", 0.6667, 0.5, 0.0696], ["C", 0.8333, 0.8333, 0.0696], ["C", 0.6667, 1.0, 0.0696], ["C", 0.8333, 0.3333, 0.0696], ["C", 0.0, 0.6667, 0.0696], ["C", 0.0, 0.1667, 0.0696], ["Si", 0.1667, 0.5, 0.1115], ["Si", 0.3333, 0.8333, 0.1115], ["Si", 0.1667, 1.0, 0.1115], ["Si", 0.3333, 0.3333, 0.1115], ["Si", 0.5, 0.6667, 0.1115], ["Si", 0.5, 0.1667, 0.1115], ["Si", 0.6667, 0.5, 0.1115], ["Si", 0.8333, 0.8333, 0.1115], ["Si", 0.6667, 1.0, 0.1115], ["Si", 0.8333, 0.3333, 0.1115], ["Si", 0.0, 0.6667, 0.1115], ["Si", 0.0, 0.1667, 0.1115], ["C", 0.1667, 0.6667, 0.1254], ["C", 0.3333, 0.0, 0.1254], ["C", 0.1667, 0.1667, 0.1254], ["C", 0.3333, 0.5, 0.1254], ["C", 0.5, 0.8333, 0.1254], ["C", 0.5, 0.3333, 0.1254], ["C", 0.6667, 0.6667, 0.1254], ["C", 0.8333, 0.0, 0.1254], ["C", 0.6667, 0.1667, 0.1254], ["C", 0.8333, 0.5, 0.1254], ["C", 0.0, 0.8333, 0.1254], ["C", 0.0, 0.3333, 0.1254], ["Si", 0.1667, 0.6667, 0.1672], ["Si", 0.3333, 0.0, 0.1672], ["Si", 0.1667, 0.1667, 0.1672], ["Si", 0.3333, 0.5, 0.1672], ["Si", 0.5, 0.8333, 0.1672], ["Si", 0.5, 0.3333, 0.1672], ["Si", 0.6667, 0.6667, 0.1672], ["Si", 0.8333, 0.0, 0.1672], ["Si", 0.6667, 0.1667, 0.1672], ["Si", 0.8333, 0.5, 0.1672], ["Si", 0.0, 0.8333, 0.1672], ["Si", 0.0, 0.3333, 0.1672], ["C", 1.0, 0.5, 0.181], ["C", 0.1667, 0.8333, 0.181], ["C", 0.0, 0.0, 0.181], ["C", 0.1667, 0.3333, 0.181], ["C", 0.3333, 0.6667, 0.181], ["C", 0.3333, 0.1667, 0.181], ["C", 0.5, 0.5, 0.181], ["C", 0.6667, 0.8333, 0.181], ["C", 0.5, 1.0, 0.181], ["C", 0.6667, 0.3333, 0.181], ["C", 0.8333, 0.6667, 0.181], ["C", 0.8333, 0.1667, 0.181], ["Si", 1.0, 0.5, 0.2229], ["Si", 0.1667, 0.8333, 0.2229], ["Si", 0.0, 0.0, 0.2229], ["Si", 0.1667, 0.3333, 0.2229], ["Si", 0.3333, 0.6667, 0.2229], ["Si", 0.3333, 0.1667, 0.2229], ["Si", 0.5, 0.5, 0.2229], ["Si", 0.6667, 0.8333, 0.2229], ["Si", 0.5, 1.0, 0.2229], ["Si", 0.6667, 0.3333, 0.2229], ["Si", 0.8333, 0.6667, 0.2229], ["Si", 0.8333, 0.1667, 0.2229], ["C", 0.1667, 0.6667, 0.2369], ["C", 0.3333, 0.0, 0.2369], ["C", 0.1667, 0.1667, 0.2369], ["C", 0.3333, 0.5, 0.2369], ["C", 0.5, 0.8333, 0.2369], ["C", 0.5, 0.3333, 0.2369], ["C", 0.6667, 0.6667, 0.2369], ["C", 0.8333, 0.0, 0.2369], ["C", 0.6667, 0.1667, 0.2369], ["C", 0.8333, 0.5, 0.2369], ["C", 0.0, 0.8333, 0.2369], ["C", 0.0, 0.3333, 0.2369], ["H", 0.1667, 0.6667, 0.2606], ["H", 0.3333, 0.0, 0.2606], ["H", 0.1667, 0.1667, 0.2606], ["H", 0.3333, 0.5, 0.2606], ["H", 0.5, 0.8333, 0.2606], ["H", 0.5, 0.3333, 0.2606], ["H", 0.6667, 0.6667, 0.2606], ["H", 0.8333, 0.0, 0.2606], ["H", 0.6667, 0.1667, 0.2606], ["H", 0.8333, 0.5, 0.2606], ["H", 0.0, 0.8333, 0.2606], ["H", 0.0, 0.3333, 0.2606], ["Sc", 0.9975, 0.1535, 0.6676], ["O", 0.1868, 0.4298, 0.7103], ["O", 0.6651, 0.3636, 0.6434], ["O", 0.1663, 0.8454, 0.6429], ["Sc", 0.8815, 0.3379, 0.9322], ["O", 0.9964, 0.7023, 0.9076], ["O", 0.335, 0.6649, 0.6444], ["Sc", 0.4446, 0.8376, 0.7913], ["O", 0.2143, 0.011, 0.9142], ["O", 0.0023, 0.5097, 0.6448], ["O", 0.9431, 0.1807, 0.8355], ["O", 0.0358, 0.5603, 0.8395], ["Sc", 0.933, 0.0616, 0.8729], ["O", 0.4543, 0.0898, 0.8753], ["La", 0.829, 0.9894, 0.7973], ["O", 0.2645, 0.3492, 0.7766], ["La", 0.3534, 0.866, 0.7254], ["O", 0.8957, 0.1988, 0.7005], ["O", 0.8323, 0.169, 0.9629], ["O", 0.0933, 0.0697, 0.6998], ["La", 0.5572, 0.3807, 0.8689], ["O", 0.1491, 0.1737, 0.8743], ["O", 0.478, 0.6544, 0.6942], ["Sc", 0.8078, 0.0002, 0.9358], ["O", 0.675, 0.6151, 0.9021], ["O", 0.4452, 0.5138, 0.8455], ["Sc", 0.0243, 0.8569, 0.9371], ["O", 0.7548, 0.5929, 0.8431], ["O", 0.8394, 0.1562, 0.642], ["La", 0.7567, 0.4955, 0.795], ["O", 0.6712, 0.8352, 0.9637], ["La", 0.9604, 0.8256, 0.7346], ["O", 0.3592, 0.6922, 0.7606], ["Sc", 0.6278, 0.6804, 0.8297], ["O", 0.3343, 0.1611, 0.6433], ["O", 0.3125, 0.9304, 0.7717], ["Sc", 0.0099, 0.676, 0.6663], ["O", 0.1411, 0.8169, 0.7013], ["La", 0.5001, 0.6811, 0.9287], ["O", 0.0866, 0.8438, 0.8569], ["Sc", 0.5191, 0.2607, 0.7295], ["O", 0.6519, 0.6462, 0.787], ["Sc", 0.1571, 0.6494, 0.9381], ["O", 0.8892, 0.1784, 0.9034], ["La", 0.473, 0.1201, 0.9305], ["O", 0.8639, 0.6068, 0.7015], ["O", 0.6829, 0.3, 0.8296], ["Sc", 0.7448, 0.0859, 0.7344], ["O", 0.3221, 0.6615, 0.9632], ["O", 0.6117, 0.0096, 0.7718], ["La", 0.9582, 0.4464, 0.728], ["O", 0.3082, 0.7425, 0.8995], ["O", 0.9635, 0.6251, 0.7645], ["Sc", 0.3041, 0.4945, 0.6714], ["O", 0.9966, 0.4964, 0.9636], ["O", 0.0105, 0.924, 0.784], ["O", 0.5031, 0.4184, 0.7131], ["O", 0.8173, 0.871, 0.8489], ["La", 0.1077, 0.7917, 0.8056], ["La", 0.2265, 0.3269, 0.827], ["La", 0.4707, 0.1302, 0.805], ["O", 0.9139, 0.9215, 0.9072], ["O", 0.3369, 0.1923, 0.8337], ["O", 0.8534, 0.6772, 0.6418], ["O", 0.502, 0.9887, 0.9645], ["O", 0.5468, 0.3179, 0.7723], ["O", 0.5027, 0.9839, 0.6435], ["La", 0.5005, 0.9041, 0.8675], ["O", 0.5197, 0.5132, 0.963], ["La", 0.653, 0.5688, 0.6741], ["La", 0.0942, 0.2134, 0.7392], ["O", 0.339, 0.863, 0.8276], ["O", 0.1564, 0.3272, 0.644], ["La", 0.8791, 0.3419, 0.8608], ["O", 0.3303, 0.1646, 0.9647], ["Sc", 0.8607, 0.7445, 0.878], ["O", 0.7357, 0.355, 0.9051], ["O", 0.8451, 0.971, 0.7441], ["La", 0.4465, 0.5415, 0.7495], ["La", 0.6753, 0.1879, 0.6711], ["O", 0.1593, 0.8154, 0.9632], ["O", 0.6356, 0.9041, 0.9072], ["Sc", 0.24, 0.0425, 0.8703], ["Sc", 0.2222, 0.02, 0.674], ["O", 0.6725, 0.3316, 0.9631], ["O", 0.8357, 0.6681, 0.962], ["O", 0.0109, 0.0052, 0.6429], ["O", 0.5873, 0.9647, 0.7021], ["O", 0.0494, 0.4878, 0.9042], ["O", 0.9957, 0.0077, 0.9625], ["O", 0.7091, 0.2774, 0.7218], ["Sc", 0.1203, 0.6782, 0.8762], ["Sc", 0.5239, 0.8234, 0.6666], ["O", 0.457, 0.3356, 0.9145], ["O", 0.5855, 0.8434, 0.8217], ["O", 0.1632, 0.3449, 0.9639], ["O", 0.3947, 0.0894, 0.7044], ["Sc", 0.6723, 0.4927, 0.937], ["La", 0.2093, 0.2285, 0.929], ["O", 0.92, 0.2608, 0.7596], ["O", 0.4623, 0.4862, 0.6425], ["O", 0.6725, 0.8183, 0.6433]]}, "definitions": "The barrier for holes is the channel's valence edge less the insulator's, and that for electrons is the insulator's conduction edge less the channel's. By our own rule, the glass's valence edge passes over one filled level for every 20 anions, which in oxides usually puts it 0.2 to 0.7 eV under the highest, and with nitrogen can put it further. Its conduction edge passes over up to as many empty levels that are spread over fewer than ten atoms.", "run_times": ["r²SCAN and HSE06 on the channel's crystal (8 atoms): 8 s on 16 vCPUs (Intel Xeon).", "melt, quench and vibrations of the glass with PET-MAD, 6 runs (100 atoms): 2,043 to 2,118 s each on 4 vCPUs (AMD EPYC).", "r²SCAN relaxation of the glass in the DFT code, 6 runs (100 atoms): 109 to 695 s each on 16 vCPUs (AMD EPYC, Intel Xeon).", "levels of the glass in the DFT code, once with HSE06 and twice with dielectric-dependent PBE0, 6 runs (100 atoms): 292 to 590 s each on 16 vCPUs (AMD EPYC, Intel Xeon).", "melt and quench of the insulator on the channel with PET-MAD, 10 runs (270 atoms): 639 to 3,447 s each on 16 vCPUs (AMD EPYC, Intel Xeon).", "r²SCAN relaxation of the stack in the DFT code, 10 runs (366 atoms): 250 to 533 s each on 16 vCPUs (AMD EPYC, Intel Xeon)."]}